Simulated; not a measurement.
{"formula": "NbPt9Zn2", "space_group": "P4/mmm", "property": "optical response and colour of a metal", "method": {"name": "r²SCAN", "program": "dft", "known_error": "In our tests on 21 metals, its reflectance near 633 nm missed the measured one by 4 percentage points in the median, but by 19 to 28 in copper, TiN and AuAl₂, and in an earlier test by 38 in VN."}, "notes": ["The spectrum is that of independent particles, without local fields or spin–orbit coupling. The free electrons' damping isn't calculated, but taken as 0.1 eV. The transitions between bands are smeared by 0.1 eV, and their lifetimes, which would smooth peaks and dips, are left out.", "A reflectance is a flat surface's at normal incidence, and the colour is that of its mirror reflection in daylight. They and ε are means over polarisations. The film is free-standing and has that mean ε, and the sunlight is AM1.5G. The sphere is far smaller than the wavelength, and a value for a range is a mean over photon energy.", "The lowest plasmon is taken as the first energy at which ε₁ rises through zero with an ε₂ under 2, or under 5 if that zero is sharp."], "structure": {"cell": {"a": 3.929, "c": 11.696}, "sites": [["Nb", "1a", 0, 0, 0], ["Pt", "1c", 0.5, 0.5, 0], ["Pt", "2e", 0, 0.5, 0.5], ["Pt", "2h", 0.5, 0.5, 0.3343], ["Pt", "4i", 0, 0.5, 0.1669], ["Zn", "2g", 0, 0, 0.3401]], "relaxed_in": "r²SCAN", "starting_structure": "a calculated one from the Alexandria database"}, "values": {"unscreened_plasma_energy_of_free_electrons_eV": 4.08, "least_unscreened_plasma_energy_over_polarisations_eV": 3.52, "polarisation_of_plasmon_and_onset": "across c", "lowest_plasmon_eV": null, "interband_onset_eV": null, "reflectance_percent": {"450 nm": 63, "550 nm": 66, "633 nm": 64, "650 nm": 63}, "permittivity_at_633_nm": {"ε1": 5.2, "ε2": 45}, "interband_ε2": {"0.5 eV": 33, "0.75 eV": 39, "1 eV": 48, "1.25 eV": 35, "1.5 eV": 36, "2 eV": 45, "3 eV": 19, "5 eV": 6.5}, "colour_CIELAB": {"L*": 85, "a*": -2, "b*": 2, "C*": 3}, "sunlight_absorbed_by_an_opaque_piece_percent": 37, "daylight_through_a_10_nm_film_percent": 10, "width_of_hyperbolic_range_eV": 0.0, "absorption_of_a_small_sphere_in_water_um2_per_um3": {"400 to 700 nm": 9.3, "700 to 1350 nm": 3.2}, "mean_interband_ε2_from_800_to_2500_nm": 39}, "ground_state": {"method": "r²SCAN", "program": "dft", "energy_above_hull_meV_per_atom": 0, "magnetic_order": "none"}, "notes_on_the_results": {"notes": ["The free electrons' plasma energy is 4.08 eV (4.3 across c and 3.5 along c). The plasmon is given for light polarised across c, where the crystal conducts best. That polarisation's ε₁ first rises through zero at 0.67 eV, but with an ε₂ of 39 that is too damped to count as a plasmon. That polarisation has no plasmon up to 24 eV.", "Up to 8 eV, the mean ε₂ of the transitions between bands has local peaks of 48 at 1.0 eV and 45 at 2.0 eV. For light polarised across c, the ε₂ of the transitions between bands is already over 1 at 0.3 eV, the lowest energy that is looked at, so no onset is given.", "The absorption of a small sphere of it in water has no strong, clear peak between 0.5 and 5 eV, but rises to 81 μm² per μm³ by 5 eV. The sphere's plasmon needs ε₁ near −3.5 and a small ε₂.", "From 0.59 eV to 0.67 eV, ε₁ is negative for one polarisation and positive for another, and that is the widest of several such stretches. But to count as hyperbolic it has to be larger in size than ε₂ in both, and no such range is 0.05 eV wide. Within that stretch it comes nearest at 0.63 eV, where ε is −7.4 + 38i across c and 8.8 + 39i along c."]}, "run_times": {"this_property": ["r²SCAN single point with independent-particle optics (12 atoms, 324 k-points, 162-point k-mesh for the optics, 207 bands, k·p interpolation between the k-points): 3.6 min on 4 vCPUs (AMD EPYC)."]}}